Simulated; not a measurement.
{"reaction": "[La(H₂O)₉]³⁺ + Cl⁻ ⇌ [LaCl(H₂O)₇]²⁺ + 2 H₂O", "what": "Binding of Cl⁻, to give La(III) with 1 × chloride, at a net charge of +2", "ligand": {"name": "chloride", "as_a_neutral_molecule": "HCl", "SMILES_without_its_movable_protons,_and_with_its_donors_numbered": "[Cl-:1]"}, "about": "An equilibrium in water at 25 °C and infinite dilution, of the sort that decides what wet etches, cleans and polishes dissolve and keep in solution. A complex here has one central atom, and is given in its lowest form found, with whatever number of bound waters that has. Ions and ligands are crossed to fill series, so many of these species would really precipitate, polymerise or react further, or form too slowly to be seen, and none of that is considered.", "series": ["Binding of Cl⁻, to give M(III) with 1 × chloride, at a net charge of +2", "Binding of L, with a charge of −1, to give La(III) with 1 × L, at a net charge of +2", "Binding of Cl⁻, to give La(III) with n × chloride, at a net charge of +3 − n"], "method": {"solvent": "There are two models of the water, both inside a continuum. The fuller one gives each solute 12 explicit outer waters, beyond any that are bound to its centre. The other has no outer waters. The continuum has no hydrogen bonds, and hydrates small or highly charged ions too weakly, so without outer waters a reaction that neutralises charge is often too favourable by many powers of ten.", "structures": "The learned potential OrbMol-v2, with a cheap continuum and corrections from DFT, searched the number of bound waters, the donors, the protons' places, the shape and the conformation. The lowest forms were then relaxed in B3LYP-D4 by PySCF, in C-PCM water with SMD's radii, with def2-SVP on H to F, def2-TZVP on heavier atoms (less the main groups' f functions), and diffuse functions on N, chalcogens and halogens. They were ranked by their free energy in ωB97M-V, the main method, less 8 kJ/mol for each bound water, which is our estimate of its gain from outer waters. The lowest was given outer waters, as were any close second and any likely form with one or two more bound waters, which may last only among outer ones. The lowest of those was then taken, by that method and the potential's vibrations, or by DFT's own where those were in doubt. It's used in every method. The model with no outer waters uses the form from which that cluster was begun, which needn't be its own lowest. Except under its clusters, a species is described below as it is with no outer waters.", "outer_waters": "The learned potential searched about 250 arrangements of the outer waters on that form, and B3LYP-D4 relaxed the whole of the likeliest cluster in which the solute keeps its protons and ligands. Its vibrations are from one-sided differences of DFT's forces, less the potential's estimate of their anharmonic error. A solute X has the chemical potential of X(H₂O)₁₂, less that of (H₂O)₁₂ at a twelfth of the liquid's concentration. One minimum so stands for the liquid's many arrangements. Bound waters may come off as it relaxes, which leaves more than 12 outer ones, and those further ones are subtracted at water's own chemical potential. The solute's conformation isn't searched again among the waters, so it may keep an inner hydrogen bond that they would really open. A free ligand, or an ion with only water's ligands, usually has the mean of two or three independent searches. Any CCSD(T) value with outer waters is ωB97M-V's, plus what CCSD(T) changes in the reaction without them, in which each proton is for this counted as H₃O⁺ less H₂O. There is none if a species has another form among the waters.", "free_energies": "All methods share the terms for nuclear motion: a rigid rotor with B3LYP-D4's unscaled harmonic vibrations, from differences of its forces, with Grimme's free-rotor entropy for modes under about 100 cm⁻¹. Small imaginary wavenumbers, which waters' nearly free turns often give, count as real. The terms include the spin's multiplicity and the symmetry number, which for a complex and its clusters is that of its donors on the nearest ideal polyhedron, halved if it's chiral and its ligand isn't. A linear complex has the whole molecule's, if that is larger. Other forms, conformers and orbital degeneracy aren't counted. Solutes are at 1 mol/L, and water is the pure liquid.", "stand_ins": "So it searched again, with a closed-shell element standing in for the centre, for the forms and outer waters of [La(H₂O)₉]³⁺, and for the forms and outer waters of [LaCl(H₂O)₇]²⁺. DFT relaxed both results with the real element, and the second was taken if it was clearly lower or a new form.", "energies": "Final energies are single points by PySCF, in the def2-TZVPD basis with density fitting, in SMD's continuum of water at 25 °C, with SMD18's radii for Br and I and at least 2 Å for each metal. Elements past Kr have def2's scalar-relativistic core potentials, and there is no other relativity, no spin–orbit coupling and no counterpoise correction. The second continuum is C-PCM, with 1.2 times the van der Waals radii (1.32 Å for H, and at least 2.4 Å for metals) and no surface tensions. The values in a vacuum are on the same structures. There most ions with two or more negative charges don't bind their last electrons, which only the basis holds in.", "water": "With outer waters, a water molecule's chemical potential is the step from (H₂O)₁₂ to (H₂O)₁₃, by the means of about 16 searches of each. Without them, it's that of one molecule in the continuum, at 55.34 mol/L.", "properties": "Charges, spins and Wiberg's bond orders are of ωB97M-V's orbitals in SMD, in intrinsic atomic orbitals that are built on the free atoms' Hartree–Fock orbitals. The frontier levels are that calculation's too, where the lowest empty one is often a diffuse state, and the dipole is about the centre of mass.", "tests": "Of 464 species that were searched again with twice the starts, 13 came out over 14 kJ/mol lower with outer waters, which is 2.5 powers of ten in a constant, and 13 as much higher. The largest fall was 25 kJ/mol. Of 925 searches of outer waters on ions that had several, 1 ended over 25 kJ/mol above their middle one, or the lower of two. Such a stray is left out, but wouldn't be noticed in a complex with a ligand, which nearly always has only one. In 189 reactions with no outer waters, ωB97M-V/def2-QZVPPD was 2.9 kJ/mol from the main method on average (4.2% of their free energies' mean size). In 189 reactions with no outer waters, ωB97M-V by Psi4 was 0.9 kJ/mol from the main method on average (1.3% of their free energies' mean size).", "runs": "The runs below include those on rival forms, whose warnings needn't apply to the forms that are used."}, "results": [{"model": "with 12 outer waters", "equation": "[La(H₂O)₉]³⁺ + Cl⁻ ⇌ [LaCl(H₂O)₇]²⁺ + 2 H₂O", "known_error": "Against 553 binding constants that were measured, or follow from measured constants, ωB97M-V's values with 12 outer waters were 2.5 powers of ten off on average (50% of their mean size), with a mean error of +1.8. The other methods' average misses were: PBE0-D3(BJ) 3.3, r²SCAN-D4 2.9, CCSD(T) 2.5 (on 131). Between like-charged cases that differ only in the ion or the ligand, the 2741 changes were off by 67% of their measured mean size, and 92% of the 1754 of a power of ten or more had the right sign. Within one oxidation state, the 2708 changes were off by 67% of their measured mean size, and 92% of the 1736 of a power of ten or more had the right sign. The check of ωB97M-V, whose marks were 2 powers of ten, 50% and 85%, was missed. For the 270 with a ligand that we class, like this one, as binding by one donor, the mean error was +0.3, with a standard deviation of 1.9. For the 51 with this case's charges, the mean error was +0.3, with a standard deviation of 2.1. For the 10 with this ion, the mean error was +0.7, with a standard deviation of 3.6. For the 39 with this ligand, the mean error was −1.0, with a standard deviation of 2.0.", "scatter": "Independent searches of one solute's outer waters scatter by about 6 kJ/mol, which here is a standard deviation of about 1.4 in the value.", "log₁₀ K of binding": {"ωB97M-V": -3.0, "PBE0-D3(BJ)": -1.0, "r²SCAN-D4": -3.0}, "agreement": "The 3 methods agree in sign, and span 2.0, or 67% of ωB97M-V's value. They share the structures and the model of the water, whose errors aren't in that spread."}, {"model": "with no outer waters", "equation": "[La(H₂O)₉]³⁺ + Cl⁻ ⇌ [LaCl(H₂O)₇]²⁺ + 2 H₂O", "known_error": "Against 553 binding constants that were measured, or follow from measured constants, ωB97M-V's values with no outer waters were 9.3 powers of ten off on average (185% of their mean size), with a mean error of +9.3. The other methods' average misses were: PBE0-D3(BJ) 10.0, r²SCAN-D4 10.1, LC-ωPBE-D3(BJ) 10.4, CCSD(T) 9.1 (on 188). Between like-charged cases that differ only in the ion or the ligand, the 2741 changes were off by 121% of their measured mean size, and 93% of the 1754 of a power of ten or more had the right sign. Within one oxidation state, the 2708 changes were off by 120% of their measured mean size, and 93% of the 1736 of a power of ten or more had the right sign. The check of ωB97M-V, whose marks were 2 powers of ten, 50% and 85%, was missed. For the 270 with a ligand that we class, like this one, as binding by one donor, the mean error was +6.9, with a standard deviation of 5.1. For the 51 with this case's charges, the mean error was +10.5, with a standard deviation of 5.4. For the 10 with this ion, the mean error was +6.9, with a standard deviation of 5.5. For the 39 with this ligand, the mean error was +8.3, with a standard deviation of 4.2.", "log₁₀ K of binding": {"ωB97M-V": 4.0, "PBE0-D3(BJ)": 5.1, "r²SCAN-D4": 4.1, "LC-ωPBE-D3(BJ)": 5.1}, "agreement": "The 4 methods agree in sign, and span 1.1, or 27% of ωB97M-V's value. They share the structures and the model of the water, whose errors aren't in that spread.", "in_another_continuum": {"ωB97M-V in C-PCM": 3.4}}], "free_energy's_parts_kJ_per_mol": {"ωB97M-V energy in a vacuum": -1003.1, "ωB97M-V SMD solvation": 1009.5, "B3LYP-D4 nuclear motion, with spin and symmetry": -29.1, "total with no outer waters": -22.7, "ωB97M-V change to the model with outer waters": 39.9, "total with 12 outer waters": 17.2}, "species": [{"species": "[La(H₂O)₉]³⁺", "spin": "singlet", "coordination_number": 9, "shape": "tricapped trigonal prismatic", "bonds_to_the_centre": [{"donor": "H₂O", "B3LYP-D4_lengths_Å": [2.641, 2.646, 2.65, 2.651, 2.655, 2.655, 2.656, 2.662, 2.664], "ωB97M-V_bond_orders": [0.26, 0.25, 0.25, 0.25, 0.25, 0.25, 0.24, 0.24, 0.24]}], "ωB97M-V_charges_e": {"La": 1.75, "H₂O, on average": 0.14}, "most_positive_proton": {"on": "O", "ωB97M-V_charge_e": 0.426, "B3LYP-D4_bond_length_Å": 0.97}, "ωB97M-V_levels_eV": {"highest filled": -12.187, "lowest empty": 0.184}, "ωB97M-V_dipole_D": 1.79, "ωB97M-V_SMD_solvation_energy_kJ_per_mol": -1807.2, "B3LYP-D4_zero_point_energy_kJ_per_mol": 554.2, "symmetry_number": 6, "searched": {"relaxations by the learned potential": 528, "constitutions ranked by DFT": 21, "forms that DFT began to relax": 13}, "other_forms": [{"form": "[La(H₂O)₈]³⁺", "spin": "singlet", "shape": "square antiprismatic", "donors": {"H₂O": 8}, "free_energy_above_it_with_no_outer_waters_kJ_per_mol": {"ωB97M-V": 7.3, "PBE0-D3(BJ)": 3.0, "r²SCAN-D4": 10.3, "LC-ωPBE-D3(BJ)": 1.9}}, {"form": "[La(H₂O)₁₀]³⁺", "spin": "singlet", "shape": "bicapped square antiprismatic", "donors": {"H₂O": 10}, "free_energy_above_it_with_no_outer_waters_kJ_per_mol": {"ωB97M-V": 26.3, "PBE0-D3(BJ)": 30.6, "r²SCAN-D4": 25.0, "LC-ωPBE-D3(BJ)": 33.5}}], "forms_compared_with_outer_waters": {"about": "Each is from its own search, and as DFT left it. Their free energies are by ωB97M-V and the learned potential's vibrations, and are unsure by about 10 kJ/mol. ", "forms": [{"form": "[La(H₂O)₉]³⁺", "spin": "singlet", "shape": "capped square antiprismatic", "donors": {"H₂O": 9}, "free_energy_kJ_per_mol": 0}, {"form": "[La(H₂O)₈]³⁺", "spin": "singlet", "shape": "dodecahedral", "donors": {"H₂O": 8}, "free_energy_kJ_per_mol": 6}]}, "its_clusters_with_outer_waters": [{"hydrogen_bonds_given_to_the_outer_waters": 17, "hydrogen_bonds_taken_from_them": 7, "ωB97M-V_charge_on_them_e": 0.63, "B3LYP-D4_bonds_to_the_centre_Å": {"H₂O": [2.608, 2.65, 2.668, 2.682, 2.689, 2.706, 2.726, 2.734, 2.77]}, "ωB97M-V_chemical_potential_less_that_with_no_outer_waters_kJ_per_mol": 7.0}, {"hydrogen_bonds_given_to_the_outer_waters": 17, "hydrogen_bonds_taken_from_them": 4, "ωB97M-V_charge_on_them_e": 0.75, "B3LYP-D4_bonds_to_the_centre_Å": {"H₂O": [2.608, 2.616, 2.645, 2.663, 2.668, 2.675, 2.704, 2.715, 2.719]}, "ωB97M-V_chemical_potential_less_that_with_no_outer_waters_kJ_per_mol": -7.0}]}, {"species": "Cl⁻", "spin": "singlet", "ωB97M-V_most_negative_donor's_charge_e": -1.0, "ωB97M-V_levels_eV": {"highest filled": -8.9, "lowest empty": 2.17}, "ωB97M-V_dipole_D": 0.0, "ωB97M-V_SMD_solvation_energy_kJ_per_mol": -269.7, "B3LYP-D4_zero_point_energy_kJ_per_mol": 0.0, "symmetry_number": 1, "its_clusters_with_outer_waters": [{"hydrogen_bonds_given_to_the_outer_waters": 0, "hydrogen_bonds_taken_from_them": 4, "ωB97M-V_charge_on_them_e": -0.25, "ωB97M-V_chemical_potential_less_that_with_no_outer_waters_kJ_per_mol": -32.2}, {"hydrogen_bonds_given_to_the_outer_waters": 0, "hydrogen_bonds_taken_from_them": 4, "ωB97M-V_charge_on_them_e": -0.27, "ωB97M-V_chemical_potential_less_that_with_no_outer_waters_kJ_per_mol": -30.5}, {"hydrogen_bonds_given_to_the_outer_waters": 0, "hydrogen_bonds_taken_from_them": 4, "ωB97M-V_charge_on_them_e": -0.26, "ωB97M-V_chemical_potential_less_that_with_no_outer_waters_kJ_per_mol": -31.9}]}, {"species": "[LaCl(H₂O)₇]²⁺", "spin": "singlet", "coordination_number": 8, "shape": "square antiprismatic", "bonds_to_the_centre": [{"donor": "Cl", "B3LYP-D4_lengths_Å": [2.883], "ωB97M-V_bond_orders": [0.58]}, {"donor": "H₂O", "B3LYP-D4_lengths_Å": [2.615, 2.628, 2.629, 2.635, 2.64, 2.65, 2.651], "ωB97M-V_bond_orders": [0.27, 0.26, 0.26, 0.26, 0.25, 0.24, 0.24]}], "ωB97M-V_charges_e": {"La": 1.66, "Cl": -0.65, "H₂O, on average": 0.14}, "most_positive_proton": {"on": "O", "ωB97M-V_charge_e": 0.429, "B3LYP-D4_bond_length_Å": 0.97}, "ωB97M-V_levels_eV": {"highest filled": -10.052, "lowest empty": 0.235}, "ωB97M-V_dipole_D": 18.73, "ωB97M-V_SMD_solvation_energy_kJ_per_mol": -1005.8, "B3LYP-D4_zero_point_energy_kJ_per_mol": 432.7, "symmetry_number": 1, "searched": {"relaxations by the learned potential": 528, "constitutions ranked by DFT": 22, "forms that DFT began to relax": 13}, "other_forms": [{"form": "[LaCl(H₂O)₈]²⁺", "spin": "singlet", "shape": "tricapped trigonal prismatic", "donors": {"Cl": 1, "H₂O": 8}, "free_energy_above_it_with_no_outer_waters_kJ_per_mol": {"ωB97M-V": 1.7, "PBE0-D3(BJ)": 3.8, "r²SCAN-D4": -0.5, "LC-ωPBE-D3(BJ)": 6.6}}, {"form": "[LaCl(H₂O)₆]²⁺", "spin": "singlet", "shape": "capped octahedral", "donors": {"Cl": 1, "H₂O": 6}, "free_energy_above_it_with_no_outer_waters_kJ_per_mol": {"ωB97M-V": 8.4, "PBE0-D3(BJ)": 4.6, "r²SCAN-D4": 9.9, "LC-ωPBE-D3(BJ)": 3.8}}], "B3LYP-D4_harmonic_wavenumbers_cm⁻¹": "43i 40 44 63 67 73 78 79 84 89 95 99 101 104 109 115 120 126 136 145 188 204 222 225 233 238 245 248 256 258 262 267 280 284 293 370 372 378 384 387 401 412 1559 1562 1563 1563 1570 1570 1571 3752 3756 3757 3757 3758 3759 3761 3832 3835 3836 3836 3836 3837 3842", "B3LYP-D4_atoms_Å": "La 0.000 0.000 0.000; Cl -1.993 1.651 -1.269; O 0.749 -0.671 -2.429; O 2.016 0.075 1.719; O -1.097 -1.064 2.122; O -1.827 -1.629 -0.988; O -0.426 1.980 1.685; O 1.812 1.677 -0.901; O 0.903 -2.486 0.176; H 1.699 -0.660 -2.628; H 0.419 -1.514 -2.778; H 1.943 -0.528 2.477; H 2.901 -0.083 1.353; H -0.853 -1.981 2.328; H -1.021 -0.582 2.961; H -2.085 -2.386 -0.438; H -2.658 -1.190 -1.232; H 0.343 2.294 2.187; H -0.856 2.779 1.339; H 2.059 2.396 -0.297; H 1.629 2.108 -1.751; H 1.629 -2.602 0.810; H 1.239 -2.844 -0.661", "its_clusters_with_outer_waters": [{"hydrogen_bonds_given_to_the_outer_waters": 14, "hydrogen_bonds_taken_from_them": 6, "ωB97M-V_charge_on_them_e": 0.56, "B3LYP-D4_bonds_to_the_centre_Å": {"Cl": [3.0], "H₂O": [2.553, 2.63, 2.633, 2.656, 2.667, 2.675, 2.678]}, "ωB97M-V_chemical_potential_less_that_with_no_outer_waters_kJ_per_mol": -9.8}], "the_first_cluster's_B3LYP-D4_atoms_Å": "La 0.000 0.000 0.000; Cl -2.551 1.573 0.144; O -0.462 -0.089 -2.590; O 2.462 -0.325 0.996; O -0.461 -1.059 2.392; O -1.920 -1.832 -0.363; O 0.364 1.976 1.696; O 1.368 1.814 -1.165; O 1.070 -2.317 -0.773; H 0.319 0.225 -3.106; H -0.616 -1.018 -2.864; H 2.412 -1.019 1.698; H 3.022 -0.706 0.280; H -0.980 -1.893 2.312; H 0.396 -1.344 2.781; H -1.921 -2.485 0.376; H -2.858 -1.537 -0.474; H 1.266 2.054 2.076; H -0.261 1.886 2.446; H 2.020 2.451 -0.782; H 1.631 1.634 -2.100; H 2.013 -2.170 -1.030; H 0.592 -2.657 -1.561; O 3.673 -1.625 -1.122; H 4.357 -2.286 -0.933; H 3.902 -1.240 -2.002; O 3.079 1.994 2.213; H 3.613 1.925 3.018; H 3.034 1.087 1.816; O 1.805 2.734 -5.816; H 1.831 2.310 -6.688; H 2.576 3.325 -5.812; O 4.145 -0.545 -3.603; H 4.951 -0.008 -3.678; H 4.235 -1.225 -4.290; O 3.114 3.574 -0.010; H 3.250 3.091 0.840; H 3.985 3.593 -0.433; O 1.994 -2.185 2.925; H 2.533 -2.426 3.692; H 1.762 -3.023 2.456; O -0.871 -2.839 -2.648; H -1.441 -2.651 -1.863; H -1.289 -3.561 -3.139; O 1.808 0.967 -3.702; H 1.829 1.581 -4.473; H 2.634 0.436 -3.742; O 1.003 -4.115 1.274; H 1.065 -3.544 0.466; H 1.392 -4.970 1.036; O -1.810 1.195 3.328; H -1.398 0.320 3.152; H -2.311 1.372 2.508; O -1.590 -3.481 1.788; H -2.179 -4.105 2.237; H -0.721 -3.933 1.659; O -4.409 -0.769 -0.753; H -5.075 -0.997 -0.086; H -4.035 0.091 -0.455"}], "run_times": ["a search by a learned potential (OrbMol-v2, with a cheap continuum), with single points by B3LYP-D4 in C-PCM water in PySCF, 3 runs (3 to 31 atoms): 18 to 610 s each on 8 vCPUs (AMD EPYC).", "relaxation of the likeliest forms by B3LYP-D4 in C-PCM water, in PySCF, 8 runs (20 to 31 atoms): 177 to 1,680 s each on 8 vCPUs (AMD EPYC, Intel Xeon).", "a search by a learned potential (OrbMol-v2, with a cheap continuum), with single points and forces by B3LYP-D4 in C-PCM water in PySCF, 2 runs (29 to 31 atoms): 472 to 661 s each on 8 vCPUs (AMD EPYC).", "a search by a learned potential (OrbMol-v2, with a cheap continuum and a closed-shell stand-in for the centre), with single points by B3LYP-D4 in C-PCM water in PySCF, 2 runs (28 to 29 atoms): 392 to 480 s each on 8 vCPUs (AMD EPYC).", "a search by a learned potential (OrbMol-v2, with a cheap continuum and a closed-shell stand-in for the centre), with single points and forces by B3LYP-D4 in C-PCM water in PySCF, 2 runs (26 to 31 atoms): 453 to 455 s each on 8 vCPUs (AMD EPYC, Intel Xeon).", "relaxation of the likeliest forms by B3LYP-D4 in C-PCM water, in PySCF (3 atoms): 17 s on 4 vCPUs (AMD EPYC).", "vibrations by B3LYP-D4 in C-PCM water, in PySCF (3 atoms): 5 s on 4 vCPUs (AMD EPYC).", "def2-TZVPD single points in PySCF, in four functionals in SMD water, and in ωB97M-V also in C-PCM and a vacuum, 9 runs (1 to 28 atoms): 9 to 1,186 s each on 4 vCPUs (AMD EPYC, Intel Xeon).", "def2-TZVPD single points in PySCF, with no result as it ran out of memory, 2 runs: 41 to 49 s each on 4 vCPUs (AMD EPYC, Intel Xeon).", "def2-TZVPD single points in PySCF, in four functionals in SMD water, and in ωB97M-V also in C-PCM and a vacuum, 2 runs (31 atoms): 718 to 773 s each on 8 vCPUs (AMD EPYC, Intel Xeon).", "vibrations by B3LYP-D4 in C-PCM water, in PySCF, 7 runs (20 to 31 atoms): 523 to 1,394 s each on 16 vCPUs (AMD EPYC, Intel Xeon).", "a search of outer waters by a learned potential (OrbMol-v2, with a cheap continuum), 9 runs (37 to 64 atoms): 419 to 1,423 s each on 32 vCPUs (AMD EPYC, Intel Xeon).", "relaxation with outer waters by B3LYP-D4 in C-PCM water, in PySCF, 15 runs (37 to 64 atoms): 310 to 3,069 s each on 16 vCPUs (AMD EPYC, Intel Xeon).", "a search of outer waters by a learned potential (OrbMol-v2, with a cheap continuum), with a closed-shell stand-in for the centre, 6 runs (59 to 64 atoms): 1,536 to 3,139 s each on 32 vCPUs (AMD EPYC, Intel Xeon).", "def2-TZVPD single points in PySCF, in three functionals in SMD water, 5 runs (59 to 64 atoms): 777 to 1,331 s each on 32 vCPUs (AMD EPYC, Intel Xeon).", "vibrations with outer waters by B3LYP-D4 in C-PCM water, in PySCF, 12 runs (37 to 64 atoms): 642 to 3,104 s each on 32 vCPUs (AMD EPYC, Intel Xeon).", "single point by B3LYP-D4 in C-PCM water, in PySCF (1 atoms): 11 s on 4 vCPUs (AMD EPYC).", "def2-TZVPD single points in PySCF, in three functionals in SMD water, 3 runs (37 atoms): 535 to 639 s each on 8 vCPUs (AMD EPYC, Intel Xeon)."]}